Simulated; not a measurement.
{"step": "SiH3CH3* → CH3* + SiH3*", "covered_by": "CH3*, 6 in the cell, or 5.2 a nm²", "face": "NiSi₂(111)", "about": "Part of a network of reactions for the thermal atomic layer deposition of NiSi2 on itself. The slab was cut from the crystal at rev-vdW-DF2's lattice (a = 5.437 Å), and is 10.9 Å thick, with its lowest 50% of atoms held and Si outermost. In rev-vdW-DF2 it had the lowest surface energy of 18 endings of 9 low-index faces that aren't polar, each in its smallest cell, at chemical potentials midway between those of the film's equilibria with its two neighbouring solids. In rev-vdW-DF2's tests of this slab with Cl, CO and an adatom, a finer k-mesh than the energies' moved an energy of adsorption by up to 0.02 eV (2.5%), a wider cell (where the site was the same) by 0.009 eV (1.1%), and more held layers by 0.01 eV (1.2%), where the percentages are of those energies' mean size.", "method": "Plane-wave PAW DFT in our DFT code. rev-vdW-DF2 made the structures and vibrations, from starts that learned potentials proposed, and r²SCAN+rVV10, optB88-vdW and RPBE are single points on those structures. optB88-vdW is close kin to rev-vdW-DF2, so their agreement shows little. RPBE has no dispersion, so it binds large fragments too weakly, to the slab and to each other. A star marks what is adsorbed. Energies are electronic, with no zero-point energy unless they say so. PET-MAD ran with D3 dispersion. The slab is Ni36Si72, with its lowest 54 atoms held, in a cell of 1.15 nm² by 30 Å, with a dipole correction. Its k-mesh is 2×2 shifted for structures and 3×3 shifted for energies, which are extrapolated from a Gaussian smearing of 0.2 eV. Each energy had a search for lower electronic states. rev-vdW-DF2's also tested for a magnet, and the other methods have spin only where it found one. In a bond or a structure the slab's atoms are marked (s) and the layer's (l), and z is from the slab's highest atom under the layer alone. Atoms count as bonded within 1.22 times the sum of their covalent radii plus 0.1 Å, and hollows of different stacking aren't told apart. Wavenumbers are with the slab held still, so by the reduced mass the stretch of a bond to one of its atoms is too low, by up to about half where that atom is much the lighter. The layer is held still too, so the stretch of a heavy atom's bond to one of its light atoms can be several times too low. The layer's copies are spectators, and whatever the equation names is added to them. Every structure has that same count, which stay whole on the slab but are arranged anew, and its energy is taken against the layer alone, as its own search arranged it, which needn't be the lowest way. What is added can squeeze the spectators into the rest of a small cell, which can cost more than on a wide face at this coverage. Only a metal atom that is added, bare or in a complex, may bond to spectators, and not if one of its ligands is their like. Any other bond to one counts as another species, and so as another step. Whether such a layer would form, or last at a process's temperature, isn't tested here. Each reactant and product is at its lowest found, in a cell of its own with the whole layer. But SiH3CH3* was sought by landing the free molecule, so a lower form may lie behind a barrier. A path may pass through such a form, and the values still count from the given one.", "the_layer_alone_in_rev-vdW-DF2": {"copies_by_their_bonds": {"C to 1 Si": 6}}, "search": "The learned potential PET-MAD began 18 scans and 40 guesses with the bonds half made, tried tops in 112 further arrangements of the spectators, and refined the lowest. DFT tried 3 of its lowest paths, and a lower one may exist. Moves between sites, of the spectators too, are taken to be faster than the step.", "known_errors": ["Against 15 barriers of small molecules on Ru, Rh, Ir and NiAl, derived from measurements (three are those of functionals that match molecular beams, one of them RPBE), the mean absolute error was 0.41 eV (46% of the mean size) in rev-vdW-DF2, 0.50 (55%) in r²SCAN+rVV10, 0.35 (39%) in optB88-vdW and 0.16 (18%) in RPBE. On average rev-vdW-DF2 put the 7 from the gas 0.56 eV (77%) too low, the 5 splittings on the surface 0.29 eV (31%) too low and the 3 recombinations 0.28 eV (22%) too high. In rev-vdW-DF2, 29 differences between them of over 0.2 eV (0.87 on average) were 58% off, and 86% had the right sign. So rev-vdW-DF2 missed our pass mark (0.2 eV and 25%, with differences under 50% off and 85% right in sign). RPBE met it. Trends between faces are barely tested. No measured case had a halogen, a precursor or a large ligand, or was on Mo or a silicide.", "That check is of clean faces. Among spectators only two values were checked, water's binding among O on Ru and CO's barrier to burning among O on Rh (with 0.44 of a layer, against the measured 0.5), and the mean absolute error was 0.18 eV (20% of the mean size) in rev-vdW-DF2, 0.33 (37%) in r²SCAN+rVV10, 0.18 (21%) in optB88-vdW and 0.27 (30%) in RPBE. These are too few for a pass.", "A lower arrangement may exist. A fragment that is no step's reactant has seldom had such a start.", "Of 161 random states and tops on covered faces, a search twice as long from another seed found one lower by over 0.1 eV for 29 (18%), by 1.12 eV at most, and only a higher one for 25. It found one for 1 of the 2 that had none.", "In 14 random cases with no spin in the narrower cells, VASP's r²SCAN+rVV10 gave the saddles' heights over their two ends within 0.008 eV of this program's on average (1.0% of their mean size), and 0.04 eV at worst."], "outcome": "The top is a saddle that was converged on DFT's forces, with a negative curvature along its mode. DFT relaxations from its two sides gave the structures before and after it. Those could stop at 0.05 eV/Å, so either may be a shelf and no true minimum.", "top_above_the_reactants_eV": {"covered": {"rev-vdW-DF2": 1.82, "r²SCAN+rVV10": 1.83, "optB88-vdW": 1.91, "RPBE": 2.31, "range": "0.49 eV, 25% of their mean size (0.09 eV without RPBE)"}, "clean": {"rev-vdW-DF2": 1.59, "r²SCAN+rVV10": 1.58, "optB88-vdW": 1.68, "RPBE": 1.82}}, "top_above_the_free_molecule_eV": {"covered": {"rev-vdW-DF2": 1.55, "r²SCAN+rVV10": 1.54, "optB88-vdW": 1.53, "RPBE": 2.58, "range": "1.05 eV, 58% of their mean size (0.02 eV without RPBE)", "signs": "agree"}, "clean": {"rev-vdW-DF2": 1.31, "r²SCAN+rVV10": 1.3, "optB88-vdW": 1.33, "RPBE": 1.96}}, "top_above_the_products_eV": {"covered": {"rev-vdW-DF2": 2.2, "r²SCAN+rVV10": 2.4, "optB88-vdW": 2.25, "RPBE": 2.15, "range": "0.25 eV, 11% of their mean size (0.20 eV without RPBE)"}, "clean": {"rev-vdW-DF2": 2.45, "r²SCAN+rVV10": 2.67, "optB88-vdW": 2.51, "RPBE": 2.49}}, "reaction_energy_eV": {"covered": {"rev-vdW-DF2": -0.38, "r²SCAN+rVV10": -0.57, "optB88-vdW": -0.34, "RPBE": 0.15, "range": "0.72 eV, 200% of their mean size (0.23 eV without RPBE)", "signs": "differ, but only by RPBE's"}, "clean": {"rev-vdW-DF2": -0.86, "r²SCAN+rVV10": -1.09, "optB88-vdW": -0.84, "RPBE": -0.67}}, "rise_of_the_top_from_the_clean_face_eV": {"rev-vdW-DF2": 0.24, "r²SCAN+rVV10": 0.24, "optB88-vdW": 0.2, "RPBE": 0.62, "range": "0.42 eV, 129% of their mean size (0.04 eV without RPBE)", "signs": "agree"}, "rates": {"about": "By transition-state theory, at kT/h over the highest in free energy of the top and the two sides, with no tunnelling, diffusion or count of equivalent paths. Where two fragments meet, a constant is per site, and is to be multiplied by both coverages. The adsorbate's atoms vibrate harmonically on a rigid slab, with imaginary modes and those under 50 cm⁻¹ raised to that, which understates the entropy of what is loosely bound. They leave out the layer's own vibrations and the entropy of its arrangements.", "°C": [200, 300, 400], "forward": {"rev-vdW-DF2_zero_point_change_to_the_top_eV": -0.05, "rev-vdW-DF2_prefactor_over_the_top_at_300_°C_per_s": "1.0e+11", "log10_rate_constant_per_s": {"rev-vdW-DF2": [-7.9, -4.6, -2.2], "r²SCAN+rVV10": [-8.0, -4.7, -2.3], "optB88-vdW": [-8.8, -5.3, -2.9], "RPBE": [-13.1, -8.8, -5.9], "range": [5.2, 4.2, 3.7], "range_without_RPBE": [0.9, 0.7, 0.7]}}, "backward": {"rev-vdW-DF2_zero_point_change_to_the_top_eV": -0.04, "rev-vdW-DF2_prefactor_over_the_top_at_300_°C_per_s": "3.6e+12", "log10_rate_constant_per_s": {"rev-vdW-DF2": [-10.5, -6.5, -3.6], "r²SCAN+rVV10": [-12.7, -8.3, -5.1], "optB88-vdW": [-11.1, -6.9, -4.0], "RPBE": [-10.0, -6.1, -3.3], "range": [2.7, 2.2, 1.8], "range_without_RPBE": [2.2, 1.8, 1.5]}}, "from_the_gas": {"about": "Of an ideal gas that is trapped at every collision, and then either leaves or takes this step, on 15 sites a nm². It assumes a free way to where the path begins, which may be a ready hole in the layer, so the real chance may be orders of magnitude lower.", "collisions_per_site_and_s_at_10_Pa": [12000.0, 11000.0, 10000.0], "log10_chance_per_collision_if_the_way_in_is_free": {"rev-vdW-DF2": [-20.4, -17.4, -15.2], "r²SCAN+rVV10": [-20.2, -17.3, -15.1], "optB88-vdW": [-20.2, -17.2, -15.1], "RPBE": [-31.4, -26.5, -23.0], "range": [11.2, 9.3, 7.9], "range_without_RPBE": [0.2, 0.2, 0.1]}}}, "in_rev-vdW-DF2": {"apart": {"SiH3CH3*": "it lies clear of the slab", "CH3*": "C to 1 Si", "SiH3*": "Si to 1 Si"}, "along_the_path": {"before": {"eV_against_the_top_on_the_structures_mesh": -1.81, "parting_C1–Si5_Å": 1.88, "bonded": "it lies clear of the slab"}, "top": {"eV_against_the_top_on_the_structures_mesh": 0.0, "parting_C1–Si5_Å": 2.25, "bonded": "Si to 1 Si"}, "after": {"eV_against_the_top_on_the_structures_mesh": -2.15, "parting_C1–Si5_Å": 3.74, "bonded": "C to 1 Si; Si to 1 Si"}}, "at_the_top": {"bonds_to_the_slab_Å": {"Si5–Si(s)": [2.57]}, "own_bonds_Å": {"C1–H2": 1.08, "C1–H3": 1.09, "C1–H4": 1.1, "C1–Si5": 2.25, "Si5–H6": 1.51, "Si5–H7": 1.5, "Si5–H8": 1.52}, "bader_charge_e": -0.12, "bader_charges_e": {"C1": -0.45, "H2": 0.06, "H3": 0.05, "H4": 0.04, "Si5": 2.1, "H6": -0.65, "H7": -0.64, "H8": -0.63}, "work_function_eV": {"the_layer_alone": 4.17, "with_it": 4.28}, "wavenumbers_cm-1": "507i 97 113 162 179 214 231 331 513 541 704 756 817 881 925 995 1270 1367 1970 2065 2096 2963 3103 3198", "to_the_nearest_spectators_Å": ["H8–H(l) 2.16", "Si5–H(l) 3.02", "Si5–H(l) 3.14"], "structure_Å": "C1 0.00 0.00 2.04; H2 -0.08 1.02 1.68; H3 -0.16 -0.87 1.40; H4 0.60 -0.17 2.94; Si5 -2.18 -0.06 2.58; H6 -1.98 1.09 3.54; H7 -1.94 -1.38 3.25; H8 -3.70 -0.05 2.56; Si(s) -2.47 0.12 0.04; H(l) -5.79 -0.58 2.37; H(l) -1.29 2.81 2.28; H(l) -4.46 -2.20 2.27"}}, "notes": ["The two faces' tops are bound in unlike ways, so their difference includes a change of path.", "In RPBE the reactant lies above the free molecule at this structure, so barriers and rates from that state mean little there."], "run_times": ["a search for a fragment's layers with the learned potential PET-MAD (180 atoms): 7,710 s on 16 vCPUs (AMD EPYC).", "anneals by molecular dynamics, and relaxations with a learned potential, and not DFT (132 atoms): 97 s on one shared H100.", "relaxations with a learned potential, and not DFT (132 atoms): 1 s on one shared H100.", "rev-vdW-DF2 relaxation of a slab in our DFT code, 3 runs (132 atoms): 87 to 113 s each on 16 vCPUs (AMD EPYC).", "rev-vdW-DF2 single point on a slab in our DFT code, with a search for lower electronic states, 4 runs (132 to 140 atoms): 112 to 575 s each on 16 vCPUs (AMD EPYC, Intel Xeon).", "a search for a fragment's poses with the learned potential PET-MAD (116 atoms): 370 s on 16 vCPUs (AMD EPYC).", "a search for a step's saddles with the learned potential PET-MAD, 2 runs (116 to 140 atoms): 2,774 to 4,424 s each on 16 vCPUs (AMD EPYC, Intel Xeon).", "a search for a fragment's poses among spectators with the learned potential PET-MAD (140 atoms): 439 s on 16 vCPUs (Intel Xeon).", "rev-vdW-DF2 search for a saddle and its ends in our DFT code, with the learned potential PET-MAD choosing the steps (140 atoms): 1,540 s on 16 vCPUs (Intel Xeon).", "r²SCAN+rVV10 single point on a slab in our DFT code, with a search for lower electronic states, 2 runs (132 to 140 atoms): 295 to 315 s each on 16 vCPUs (Intel Xeon).", "optB88-vdW single point on a slab in our DFT code, with a search for lower electronic states, 2 runs (132 to 140 atoms): 144 to 187 s each on 16 vCPUs (Intel Xeon).", "RPBE single point on a slab in our DFT code, with a search for lower electronic states, 2 runs (132 to 140 atoms): 96 to 187 s each on 16 vCPUs (Intel Xeon).", "rev-vdW-DF2 force constants of an adsorbate by finite differences in our DFT code, 2 runs (140 atoms): 470 to 990 s each on 16 vCPUs (AMD EPYC, Intel Xeon)."]}